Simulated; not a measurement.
{"formula": "C11H8IN3O2", "space_group": "P-1", "property": "orbital make-up of the electronic states", "method": {"name": "r²SCAN+rVV10, with Löwdin's projections of the states", "program": "our DFT code", "known_error": "In our tests on 61 crystals, our DFT code and VASP agreed within 0.05 eV on a centre and 1 point on a share nine times in ten, but another choice of orbitals often changes a share by 10 to 60% of itself, and typically moves a centre by 0.1 eV, or by 0.3 for an early metal's d and 0.7 for a metal's p."}, "notes": ["Our DFT code projects the states on free atoms' orbitals, made orthogonal by Löwdin's method, and our own script averages over energy, so counts and shares are approximate.", "A shell's centre is the mean energy of the middle 80% of its filled states, over all its element's atoms, and its marks are the means around their 10% and 90% points. Its count includes its share of the bonds, so a formally empty shell has one too.", "Energies are from the valence-band top, and states are counted down to −12 eV. A shell may have gaps between its marks, so its centre is a mean and needn't be a level. Weight in a distant band can pull a mark far out, and the centre too.", "The shares of the highest filled and the lowest empty state are means over any states that are degenerate with them. Those within 0.3 eV can differ, since a flatter band nearby can outweigh that state.", "The rest of the states lies in shells that aren't named, such as most elements' outer s, or in no orbital, as between the atoms.", "These states are calculated without spin–orbit coupling, which would split I 5p.", "The remaining notes are on the crystal's structure and ground state.", "In a crystal of molecules, the gap in r²SCAN+rVV10 was typically 35 to 45% narrower than by G₀W₀ in our tests."], "caution": "Some of these results are doubtful; see the notes after them.", "structure": {"cell": {"a": 6.695, "b": 7.887, "c": 10.979, "alpha": 83.86, "beta": 78.02, "gamma": 85.41}, "sites": [["C", "2i", 0.0058, 0.0263, 0.2808], ["C", "2i", 0.0226, 0.626, 0.1311], ["C", "2i", 0.0267, 0.7744, 0.0486], ["C", "2i", 0.0941, 0.1901, 0.5512], ["C", "2i", 0.1097, 0.7468, 0.439], ["C", "2i", 0.1464, 0.0502, 0.6307], ["C", "2i", 0.2095, 0.9658, 0.2716], ["C", "2i", 0.2254, 0.5756, 0.132], ["C", "2i", 0.2515, 0.2674, 0.4597], ["C", "2i", 0.2609, 0.8254, 0.3504], ["C", "2i", 0.3669, 0.0548, 0.1759], ["H", "2i", 0.0311, 0.8651, 0.7814], ["H", "2i", 0.0991, 0.1493, 0.9803], ["H", "2i", 0.1483, 0.6388, 0.5012], ["H", "2i", 0.2943, 0.4689, 0.1816], ["H", "2i", 0.3045, 0.003, 0.6231], ["H", "2i", 0.3477, 0.9374, 0.8959], ["H", "2i", 0.4189, 0.7773, 0.3415], ["H", "2i", 0.4909, 0.6985, 0.0254], ["O", "2i", 0.3211, 0.1787, 0.1074], ["O", "2i", 0.4448, 0.0098, 0.8282], ["N", "2i", 0.2193, 0.8126, 0.0018], ["N", "2i", 0.3367, 0.6912, 0.0537], ["N", "2i", 0.3819, 0.3278, 0.3856], ["I", "2i", 0.233, 0.4933, 0.7688]], "relaxed_in": "r²SCAN+rVV10", "starting_structure": "a measured one from the Crystallography Open Database"}, "values": {"filled_shells": {"C 2p": {"electrons_per_atom": 2.6, "centre_eV": -4.83, "lower_mark_eV": -9.3, "upper_mark_eV": -1.2}, "H 1s": {"electrons_per_atom": 0.6, "centre_eV": -6.51, "lower_mark_eV": -10.1, "upper_mark_eV": -3.6}, "O 2p": {"electrons_per_atom": 4.6, "centre_eV": -3.93, "lower_mark_eV": -8.1, "upper_mark_eV": -1.2}, "N 2p": {"electrons_per_atom": 3.4, "centre_eV": -4.31, "lower_mark_eV": -9.1, "upper_mark_eV": -1.2}, "I 5p": {"electrons_per_atom": 4.9, "centre_eV": -1.49, "lower_mark_eV": -4.4, "upper_mark_eV": -0.1}}, "shares_within_0.3_eV_of_the_valence_band_top_percent": {"I 5p": 51, "C 2p": 35, "N 2p": 12, "O 2p": 1, "the rest": 1}, "shares_within_0.3_eV_of_the_conduction_band_bottom_percent": {"C 2p": 73, "N 2p": 12, "O 2p": 11, "the rest": 3}, "shares_of_the_highest_filled_state_percent": {"I 5p": 44, "C 2p": 38, "N 2p": 16, "O 2p": 1, "the rest": 1}, "shares_of_the_lowest_empty_state_percent": {"C 2p": 73, "N 2p": 15, "O 2p": 8, "the rest": 4}}, "ground_state": {"method": "r²SCAN+rVV10", "program": "our DFT code", "energy_above_hull_meV_per_atom": 301, "magnetic_order": "none"}, "notes_on_the_results": {"notes": ["What a shell has below the lowest energy that is counted, as in the 2s bands of N, O and F, is left out, so its count can be short. That limit may run through a band here, so the marks and centres of H 1s may depend on it."]}, "run_times": {"this_property": ["Our DFT code, r²SCAN+rVV10 single point with density of states (50 atoms, 48 k-points, 378-point k-mesh for the density of states): 2.2 min on 16 vCPUs (AMD EPYC)."]}}